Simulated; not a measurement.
{"formula": "CaTi4N6", "space_group": "Cmcm", "property": "electric field gradients and quadrupole couplings", "method": {"name": "r²SCAN", "program": "dft", "known_error": "In our tests on 74 crystals, 83 quadrupole couplings of various elements lay typically 10% from the measured ones, and within 25% four times in five, though small ones can be far off."}, "notes": ["The gradients are for atoms at rest. Vzz is the tensor's principal value of largest size. A coupling is the size of eQVzz/h, for the isotope's tabulated quadrupole moment Q (Stone, IAEA, INDC(NDS)-0833, 2021). A site's number counts its element's sites in the structure's order."], "caution": "Some of these results are doubtful; see the notes after them.", "structure": {"cell": {"a": 2.992, "b": 9.951, "c": 15.671}, "sites": [["Ca", "4c", 0, 0.1512, 0.25], ["Ti", "8f", 0, 0.1045, 0.6378], ["Ti", "8f", 0, 0.3702, 0.5493], ["N", "4a", 0, 0, 0], ["N", "4c", 0, 0.8326, 0.25], ["N", "8f", 0, 0.2629, 0.0818], ["N", "8f", 0, 0.4726, 0.6516]], "relaxed_in": "r²SCAN", "starting_structure": "a calculated one from the Alexandria database"}, "values": {"sites": {"Ca": {"Vzz_1e21_V_per_m2": 2.44, "asymmetry": 0.92, "isotope": "43Ca", "quadrupole_coupling_size_MHz": 2.4, "highest_NQR_line_MHz": 0.468}, "Ti1": {"Vzz_1e21_V_per_m2": 1.38, "asymmetry": 0.78, "isotope": "49Ti", "quadrupole_coupling_size_MHz": 8.27, "highest_NQR_line_MHz": 1.66}, "Ti2": {"Vzz_1e21_V_per_m2": -1.25, "asymmetry": 0.94, "isotope": "49Ti", "quadrupole_coupling_size_MHz": 7.46, "highest_NQR_line_MHz": 1.45}, "N1": {"Vzz_1e21_V_per_m2": -0.76, "asymmetry": 0.04, "Vzz_axis": "at 52° to its shortest bond (to Ti)", "isotope": "14N", "quadrupole_coupling_size_MHz": 0.374, "highest_NQR_line_MHz": 0.284}, "N2": {"Vzz_1e21_V_per_m2": -1.76, "asymmetry": 0.41, "Vzz_axis": "along c", "isotope": "14N", "quadrupole_coupling_size_MHz": 0.872, "highest_NQR_line_MHz": 0.743}, "N3": {"Vzz_1e21_V_per_m2": 0.23, "asymmetry": 0.74, "Vzz_axis": "along a", "isotope": "14N", "quadrupole_coupling_size_MHz": 0.116, "highest_NQR_line_MHz": 0.108}, "N4": {"Vzz_1e21_V_per_m2": -1.84, "asymmetry": 0.78, "Vzz_axis": "towards a neighbouring Ti", "isotope": "14N", "quadrupole_coupling_size_MHz": 0.909, "highest_NQR_line_MHz": 0.859}}}, "ground_state": {"method": "r²SCAN", "program": "dft", "energy_above_hull_meV_per_atom": 0, "magnetic_order": "none"}, "notes_on_the_results": {"notes": ["By Löwdin's projections, N1's p orbital along the axis of Vzz holds 1.45 electrons, and the two across it 1.43 each on average; N2's p orbital along the axis of Vzz holds 1.39 electrons, and the two across it 1.37 each on average; N4's p orbital along the axis of Vzz holds 1.42 electrons, and the two across it 1.38 each on average. These counts move charge from anions to cations, so they compare only between sites with like neighbours, and to about 0.03 electron. In our tests an imbalance of under 0.2 electron followed the gradient poorly.", "Where the asymmetry is near 1, Vzz's sign and axis say little.", "The remaining notes are on the crystal's structure and ground state.", "At its size, the gap in r²SCAN is typically 20 to 40% too narrow, by our tests, and can be under half the real one."]}, "run_times": {"this_property": ["r²SCAN single point with electric field gradients (22 atoms, 216 k-points): 9 s on 16 vCPUs (AMD EPYC).", "r²SCAN single point (22 atoms, 216 k-points): 13 s on 16 vCPUs (AMD EPYC).", "Together these used 5.9 vCPU-minutes."]}}